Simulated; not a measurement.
{"material": "amorphous Sn₃₄Ga₂₈Zn₂₆Si₁₂ oxide", "nominal_atomic_percent": {"Ga": 10.77, "O": 61.54, "Si": 4.62, "Sn": 13.08, "Zn": 10.0}, "how_its_cells_were_made": "The learned potential PET-MAD-S 1.6 cooled 6 melts of about 100 atoms (starting temperature 3200 to 3600 K) at 71 to 79 K/ps, with its pressure corrected to DFT's, to 45% of their starting temperature, and then to 300 K in a few ps. VASP, in r²SCAN+rVV10 without spin, then relaxed each glass's atoms and volume at 0 K. Springs kept the hot anions from pairing. So fast a quench leaves more disorder than a real glass has, and the composition may really crystallise or unmix.", "cell": "Number 3 of 6. One cell's values scatter about the glass's.", "atoms_in_the_cell": {"Ga": 10, "O": 61, "Si": 5, "Sn": 13, "Zn": 10}, "structure": {"method": "A learned potential's quench, last relaxed in r²SCAN+rVV10 by our DFT code.", "cubic_cell_side_angstrom": 10.779, "positions_angstrom": {"Ga": [[8.86, 2.3, 2.92], [10.07, 4.98, 1.35], [9.13, 5.23, 4.13], [0.91, 6.15, 4.46], [2.12, 3.41, 7.92], [0.19, 6.27, 7.44], [4.45, 2.84, 9.94], [7.39, 7.84, 4.64], [10.47, 1.28, 8.07], [6.71, 5.97, 2.29]], "O": [[7.08, 2.1, 2.46], [9.23, 6.16, 8.11], [4.12, 7.13, 7.99], [5.52, 1.29, 7.03], [7.43, 0.32, 8.66], [0.97, 2.67, 4.73], [2.71, 2.39, 9.29], [6.67, 7.95, 6.37], [9.8, 0.85, 3.54], [4.69, 0.82, 9.5], [0.31, 9.55, 1.9], [8.59, 6.0, 2.42], [6.42, 10.72, 0.88], [2.97, 9.67, 7.3], [1.02, 7.26, 6.02], [0.68, 10.04, 5.2], [9.66, 3.18, 1.6], [4.05, 4.69, 9.94], [2.37, 5.05, 4.9], [10.76, 5.07, 3.19], [3.26, 2.92, 3.6], [3.25, 6.92, 0.21], [9.77, 2.16, 9.49], [10.39, 5.15, 5.79], [5.05, 0.86, 3.21], [4.7, 9.87, 4.89], [4.35, 9.26, 2.21], [0.73, 7.82, 8.49], [8.98, 8.64, 4.04], [3.8, 7.3, 5.32], [9.56, 1.27, 6.43], [7.61, 1.86, 10.75], [1.91, 5.26, 7.79], [3.15, 3.16, 6.35], [2.53, 10.69, 3.4], [5.53, 4.76, 2.76], [8.08, 3.56, 7.27], [7.52, 10.32, 5.6], [6.08, 2.62, 4.93], [6.59, 6.69, 0.58], [0.71, 4.52, 0.22], [0.94, 1.24, 1.28], [5.33, 5.01, 6.55], [8.54, 4.72, 10.55], [7.84, 6.09, 5.07], [0.68, 7.49, 3.2], [8.2, 9.02, 1.3], [10.2, 10.38, 10.43], [0.94, 0.04, 8.16], [8.29, 8.59, 9.33], [9.93, 7.04, 0.38], [5.65, 9.66, 7.88], [6.63, 6.17, 8.8], [0.42, 2.94, 7.51], [8.75, 3.42, 4.4], [5.16, 8.6, 10.42], [9.6, 9.3, 6.89], [5.1, 2.43, 0.93], [2.06, 10.08, 10.66], [6.06, 3.13, 8.89], [6.39, 7.65, 3.1]], "Si": [[2.44, 3.4, 4.89], [4.11, 10.34, 3.42], [5.79, 0.44, 8.4], [0.71, 10.54, 0.66], [6.48, 1.53, 1.04]], "Sn": [[10.02, 3.17, 5.93], [5.2, 2.9, 3.15], [6.19, 8.76, 1.35], [9.47, 10.4, 5.11], [3.48, 5.81, 6.56], [1.04, 9.14, 6.98], [4.51, 8.65, 6.56], [9.71, 8.05, 2.19], [4.9, 6.6, 9.82], [8.07, 3.21, 9.36], [6.06, 3.22, 6.82], [7.71, 9.33, 7.51], [8.26, 6.59, 9.89]], "Zn": [[2.31, 5.35, 10.7], [2.76, 0.26, 8.96], [7.38, 5.98, 6.98], [1.41, 9.17, 3.6], [1.06, 1.29, 3.27], [0.19, 2.66, 0.2], [3.33, 8.8, 0.46], [10.35, 8.58, 9.72], [6.01, 0.64, 5.13], [8.23, 10.51, 10.55]]}}, "density": {"method": "The volume that VASP's r²SCAN+rVV10 gave after the learned potential's quench.", "known_error": "It was 4% from the measured density (root mean square) in 45 oxide glasses and dense films.", "g_per_cm3": 5.32}, "thermal_conductivity": {"method": "Calculated by the harmonic theory of Allen and Feldman, in r²SCAN+rVV10 without spin, by our plane-wave PAW DFT code. That relaxed the cell's atoms again at its volume, to 0.003 eV/Å, and found its force constants by perturbation theory, at 500 eV and Γ. They were interpolated to 4×4×4 wavevectors, with the long-ranged forces of the Born charges. A mode's diffusivity sums its couplings to the others by the heat flux, and we gave that sum's delta function a Gaussian's standard deviation of 1.1 meV, which is four spacings of the lower half of the modes. The modes have Bose–Einstein statistics, and the structure is frozen at every temperature. Anharmonicity, the long free paths of sound waves, any electrons' heat and a film's interfaces are left out.", "known_error": "It usually reads low, and it failed its check on films. For about 55 bulk oxide glasses at room temperature, it gave a median 0.8 of the measured value, and 0.65 to 1.1 for eight in ten. About a quarter of those were measured as diffusivities, which we multiplied by our own heat capacities. For 19 oxide and nitride films the median was 0.8 too, but that range was 0.5 to 1.6, and it predicted the changes between one laboratory's films no better than assuming none. In–Zn and In–Ga–Zn oxides read 0.45 to 0.75, and no oxide of Hf or Zr could be checked. Other temperatures are nearly unchecked, and the cold values can be much lower still, as Si₃N₄'s was at 100 K.", "at_300_k_w_per_m_k": 0.716, "along_x_y_and_z_at_300_k_w_per_m_k": [0.669, 0.787, 0.69], "by_temperature_w_per_m_k": {"100 K": 0.403, "150 K": 0.533, "200 K": 0.618, "250 K": 0.676, "300 K": 0.716, "400 K": 0.765, "500 K": 0.792, "600 K": 0.808}}, "dielectric_response": {"method": "Perturbation theory in r²SCAN+rVV10 by our DFT code, on a shifted 2×2×2 mesh, with the ions' part from the harmonic modes at Γ. One soft mode can dominate that part in a cell.", "known_error": "These weren't themselves checked against measurements. In 356 oxide cells both constants were a median 2% above those of a method in VASP, whose static constant erred by about 25% against measured oxides. That one was 1.6 to 1.8 times too high for five of nine films with much La or Zr, and only 0.4 to 0.6 of the four highest measured constants, those of Nb₂O₅, SrTa₂O₆, LaLuO₃ and a bismuth borate.", "electronic_dielectric_constant": 3.62, "static_dielectric_constant": 11.0, "mean_born_charges_e": {"Ga": 2.93, "O": -1.95, "Si": 3.32, "Sn": 3.94, "Zn": 2.18}}, "run_times": ["r²SCAN+rVV10 relaxation, perturbation theory with a field and Allen–Feldman sums in our DFT code (99 atoms): 587 s on 16 vCPUs (AMD EPYC)."]}